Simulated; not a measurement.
{"formula": "Mn3O5(OH)", "space_group": "Cm", "property": "electric field gradients and quadrupole couplings", "method": {"name": "r²SCAN+U (U = 1.7 eV on Mn)", "program": "dft", "known_error": "In our tests on 74 crystals, none a known magnet or with a U, 83 quadrupole couplings lay typically 10% from the measured ones, but small ones can be far off, and in four salts with nearly degenerate d orbitals Fe's Mössbauer splittings were mostly 1.6 to 3 times too large."}, "notes": ["The gradients are for atoms at rest. Vzz is the tensor's principal value of largest size. A coupling is the size of eQVzz/h, for the isotope's tabulated quadrupole moment Q (Stone, IAEA, INDC(NDS)-0833, 2021). A site's number counts its element's sites in the structure's order.", "The gradients are those of the magnetic state, whose order, uneven filling of the orbitals or slight distortion can give a site a gradient or an asymmetry that the structure's symmetry forbids. Where it makes a site's atoms differ, the largest is given. An NQR line leaves out the hyperfine field of that order, which would split it.", "Our tests had no ²H. Where water or a CH₃, NH₃ or NH₄ group turns, a measured coupling is an average, and can be far smaller.", "The remaining notes are on the crystal's structure and ground state.", "In our tests on oxides, the gap in r²SCAN with a U missed measured ones by 0.5 eV on average, and was about as often too wide as too narrow.", "r²SCAN+U can choose the wrong magnetic order, or give one to a crystal that really has none."], "caution": "Some of these results are doubtful; see the notes after them.", "structure": {"cell": {"a": 14.408, "b": 2.873, "c": 4.488, "beta": 93.67}, "sites": [["Mn", "2a", 0, 0, 0], ["Mn", "2a", 0.3076, 0, 0.0398], ["Mn", "2a", 0.6538, 0, 0.5016], ["O", "2a", 0.1026, 0, 0.6941], ["O", "2a", 0.2125, 0, 0.3024], ["O", "2a", 0.421, 0, 0.8356], ["O", "2a", 0.5565, 0, 0.2171], ["O", "2a", 0.7621, 0, 0.8041], ["O", "2a", 0.8667, 0, 0.2729], ["H", "2a", 0.8539, 0, 0.4847]], "relaxed_in": "r²SCAN+U (U = 1.7 eV on Mn)", "starting_structure": "a calculated one from the Materials Project"}, "values": {"sites": {"Mn1": {"Vzz_1e21_V_per_m2": 2.45, "asymmetry": 0.77, "Vzz_axis": "at 50° to its shortest bond (to O)", "isotope": "55Mn", "quadrupole_coupling_size_MHz": 19.5, "highest_NQR_line_MHz": 5.36}, "Mn2": {"Vzz_1e21_V_per_m2": -4.04, "asymmetry": 0.2, "Vzz_axis": "towards a neighbouring O", "isotope": "55Mn", "quadrupole_coupling_size_MHz": 32.2, "highest_NQR_line_MHz": 9.58}, "Mn3": {"Vzz_1e21_V_per_m2": -2.08, "asymmetry": 0.61, "Vzz_axis": "along b", "isotope": "55Mn", "quadrupole_coupling_size_MHz": 16.6, "highest_NQR_line_MHz": 4.68}, "O1": {"Vzz_1e21_V_per_m2": -10.2, "asymmetry": 0.16, "isotope": "17O", "quadrupole_coupling_size_MHz": 6.32, "highest_NQR_line_MHz": 1.89}, "O2": {"Vzz_1e21_V_per_m2": -9.73, "asymmetry": 0.51, "isotope": "17O", "quadrupole_coupling_size_MHz": 6.03, "highest_NQR_line_MHz": 1.73}, "O3": {"Vzz_1e21_V_per_m2": 5.73, "asymmetry": 0.86, "isotope": "17O", "quadrupole_coupling_size_MHz": 3.55, "highest_NQR_line_MHz": 0.96}, "O4": {"Vzz_1e21_V_per_m2": -8.52, "asymmetry": 0.85, "isotope": "17O", "quadrupole_coupling_size_MHz": 5.27, "highest_NQR_line_MHz": 1.43}, "O5": {"Vzz_1e21_V_per_m2": -9.82, "asymmetry": 0.04, "isotope": "17O", "quadrupole_coupling_size_MHz": 6.08, "highest_NQR_line_MHz": 1.82}, "O6": {"Vzz_1e21_V_per_m2": 8.43, "asymmetry": 0.69, "isotope": "17O", "quadrupole_coupling_size_MHz": 5.22, "highest_NQR_line_MHz": 1.45}, "H": {"Vzz_1e21_V_per_m2": 3.58, "asymmetry": 0.03, "isotope": "2H", "quadrupole_coupling_size_MHz": 0.247, "highest_NQR_line_MHz": 0.187}}}, "ground_state": {"method": "r²SCAN+U", "program": "dft", "energy_above_hull_meV_per_atom": 17, "magnetic_order": "ferrimagnetic"}, "notes_on_the_results": {"notes": ["By Löwdin's projections, Mn1's d orbitals hold 5.01 electrons, and dxy + dx²−y² − (dxz + dyz)/2 − dz² is +0.20, with z along the axis of Vzz; Mn2's d orbitals hold 4.95 electrons, and dxy + dx²−y² − (dxz + dyz)/2 − dz² is −0.11, with z along the axis of Vzz; Mn3's d orbitals hold 4.97 electrons, and dxy + dx²−y² − (dxz + dyz)/2 − dz² is +0.03, with z along the axis of Vzz. These counts move charge from anions to cations, so they compare only between sites with like neighbours, and to about 0.03 electron. A positive imbalance makes Vzz more positive, but uneven p orbitals, which aren't counted, often outweigh it.", "Where the asymmetry is near 1, Vzz's sign and axis say little.", "The remaining notes are on the crystal's structure and ground state.", "The electrons with a U may settle in several states, and this is the lowest that a search found in this cell."]}, "run_times": {"this_property": ["r²SCAN+U single point with electric field gradients (10 atoms, 450 k-points, spin-polarised): 49 s on 16 vCPUs (Intel Xeon).", "r²SCAN+U single point (10 atoms, 450 k-points, spin-polarised): 33 s on 16 vCPUs (Intel Xeon).", "Together these used 22 vCPU-minutes."]}}